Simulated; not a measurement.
{"formula": "HgIn2PaI6", "space_group": "R3", "property": "magnetic ordering temperature, exchange couplings and magnons", "method": {"name": "r²SCAN+rVV10 fit to collinear orders' energies, with a classical Monte Carlo", "program": "The DFT code and UppASD 6.0.2", "known_error": "Our tests had too few crystals with such spins to give its error."}, "notes": ["These values belong to the calculated collinear order, which may well not be the real one, and another order would have others.", "The couplings are from the energies of collinear orders, with the relaxed crystal held. 10 runs were made, in cells of up to 40 atoms. The k-meshes have 6 to 16 points.", "The Curie–Weiss temperature is much rougher than an ordering temperature, and can have the wrong sign where couplings compete.", "With the same couplings, quantum spins S would have mean-field and Curie–Weiss temperatures (S + 1)/S times as large as these classical ones.", "The remaining notes are on the crystal's structure and ground state.", "Few compounds of Pa have been made, so a missing competing phase is likelier than usual.", "A partly filled 5f shell has several states in r²SCAN, and a calculation can end in one that is up to 0.1 eV per atom above the lowest, with another gap and another ranking of the magnetic orders.", "r²SCAN puts the filled 5f levels of protactinium too high and the empty ones too low, so the real gap may be much wider than r²SCAN's, as it was by 1.5 to 2 eV in our tests of three dioxides.", "With spin–orbit coupling a gap in r²SCAN+rVV10 is usually too narrow, so it needn't be nearer the real one than the gap without.", "r²SCAN+rVV10 can choose the wrong magnetic order, or give one to a crystal that really has none."], "caution": "Some of these results are doubtful; see the notes after them.", "values": {"curie_temperature_K": null}, "structure": {"cell": {"a": 8.22, "c": 23.774}, "sites": [["Hg", "3a", 0, 0, 0], ["In", "3a", 0, 0, 0.1405], ["In", "3a", 0, 0, 0.6695], ["Pa", "3a", 0, 0, 0.4989], ["I", "9b", 0.0508, 0.3208, 0.4248], ["I", "9b", 0.0535, 0.7159, 0.2373]], "relaxed_in": "r²SCAN+rVV10", "starting_structure": "a calculated one from the Alexandria database"}, "ground_state": {"method": "r²SCAN+rVV10", "program": "dft", "energy_above_hull_meV_per_atom": 91, "magnetic_order": "ferromagnetic", "kind_of_order_is_decided_in_this_method": false}, "notes_on_the_results": {"notes": ["Because of the f moments of Pa, none of the figures below is given as a value.", "They are fitted to E = −Σ J e·e over pairs of unit vectors, so a positive J favours parallel spins. There are 2 couplings, out to 9.2 Å, which take in those of longer bonds. The fit misses the energies by 0.01 meV per spin, where those energies span 0.63 meV per spin. The spins are Pa 1.0 μB, by the orders' net moments. Spin–orbit coupling is left out, and the functional describes the f moments of Pa badly, so what follows may be far from the truth.", "The chief couplings in meV, each with the first atom's number of such neighbours: Pa–Pa −0.03 (6 at 8.22 Å), +0.10 (6 at 9.24 Å).", "All of one atom's couplings add up to: Pa +0.46 meV.", "In the model this order is stable against every small turn, so no spiral, canting or other order lies lower.", "In a classical Monte Carlo (UppASD) it orders at 1.0 K, against 1.8 K in mean field. The order's stiffness depends on distant couplings, which stand in for all longer ones, so the Monte Carlo's figure is rough. The Curie–Weiss temperature is +1.8 K for these classical spins.", "Magnons, by UppASD's linear spin-wave theory without anisotropy: their band is 2.5 meV wide, and the stiffness D of ħω = Dq² is 4.1 meV Å², the geometric mean of three principal values that run from 1.3 to 39. That is an exchange stiffness A of 0.00 pJ/m. But the long waves depend too much on distant couplings for that to be given as a value.", "The remaining notes are on the crystal's structure and ground state.", "The ground state's moments on protactinium are the spins alone, without the orbital moments that spin–orbit coupling brings. The real moments on protactinium, and their order, may be quite different, or they may vanish.", "The magnetic order is undecided, since the lowest states are too close to rank with confidence. The spins lie 8.2 Å or more apart and hardly couple, so they would be paramagnetic at all but the lowest temperatures."]}, "run_times": {"this_property": ["r²SCAN+rVV10 single point, 10 runs (spin-polarised): from 20 s (20 atoms, 16 k-points) to 71 s (40 atoms, 6 k-points) on 16 vCPUs (Intel Xeon), summing to 6.7 min.", "UppASD, classical Heisenberg Monte Carlo temperature scan with the model's ground state and spin waves (1 spin and 6 couplings per cell, supercells of some thousands of spins): 17 s on 16 vCPUs (AMD EPYC).", "Together these used 1.9 vCPU-hours."]}}